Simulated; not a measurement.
{"formula": "Y3Rh9Zn3Si2", "space_group": "P-62m", "property": "orbital make-up of the electronic states", "method": {"name": "r²SCAN, with Löwdin's projections of the states", "program": "our DFT code", "known_error": "In our tests on 61 crystals, our DFT code and VASP agreed within 0.05 eV on a centre and 1 point on a share nine times in ten, but another choice of orbitals often changes a share by 10 to 60% of itself, and typically moves a centre by 0.1 eV, or by 0.3 for an early metal's d and 0.7 for a metal's p."}, "notes": ["Our DFT code projects the states on free atoms' orbitals, made orthogonal by Löwdin's method, and our own script averages over energy, so counts and shares are approximate.", "A shell's centre is the mean energy of the middle 80% of its filled states, over all its element's atoms, and its marks are the means around their 10% and 90% points. Its count includes its share of the bonds, so a formally empty shell has one too.", "In our tests against measurement (in arXiv:1505.05245 and arXiv:2007.11150), r²SCAN put the d states of Zn and Cd 1.6 to 3.2 eV too high.", "Energies are from the Fermi level, and states are counted down to −12 eV, or −17 for Y 4d, Zn 3d and Si 3p. A shell may have gaps between its marks, so its centre is a mean and needn't be a level. Weight in a distant band can pull a mark far out, and the centre too.", "Densities of states are of both spins, and are converged to about 5%, except beside narrow peaks and in dips. Those at the Fermi level are averaged over about 0.1 eV, so beside a steep edge they take in its tail.", "The rest of the states lies in shells that aren't named, such as most elements' outer s, or in no orbital, as between the atoms. Most metals' empty p shells aren't projected on, so their neighbours' counts and shares take in part of that weight.", "The d shell of Y is wide enough to take in part of the neighbours' states, so its weight in the filled states and at the Fermi level can be too high."], "values": {"filled_shells": {"Y 4d": {"electrons_per_atom": 2.1, "centre_eV": -2.77, "lower_mark_eV": -5.7, "upper_mark_eV": -0.7}, "Rh 4d": {"electrons_per_atom": 8.5, "centre_eV": -2.45, "lower_mark_eV": -4.5, "upper_mark_eV": -0.9}, "Zn 3d": {"electrons_per_atom": 10.0, "centre_eV": -6.94, "lower_mark_eV": -7.1, "upper_mark_eV": -6.4}, "Si 3p": {"electrons_per_atom": 2.7, "centre_eV": -4.27, "lower_mark_eV": -6.1, "upper_mark_eV": -1.3}}, "states_at_the_fermi_level_per_eV_per_atom": 0.35, "mean_states_per_eV_per_atom_in_ranges_from_the_fermi_level": {"−1.5 to 0 eV": 0.91, "−0.3 to 0 eV": 0.41, "0 to 0.3 eV": 0.41, "0 to 1.5 eV": 0.35}, "shares_at_the_fermi_level_percent": {"Rh 4d": 61, "Y 4d": 11, "Si 3p": 6, "the rest": 22}, "states_at_the_fermi_level_per_eV_per_atom_of_its_element": {"Y 4d": 0.22, "Rh 4d": 0.4, "Zn 3d": 0.009, "Si 3p": 0.17}}, "structure": {"cell": {"a": 9.617, "c": 3.319}, "sites": [["Y", "3f", 0.3949, 0, 0], ["Rh", "3g", 0.1646, 0, 0.5], ["Rh", "6k", 0.1778, 0.7026, 0.5], ["Zn", "3f", 0.7647, 0, 0], ["Si", "2c", "1/3", "2/3", 0]], "relaxed_in": "r²SCAN", "starting_structure": "a guess, made by putting other elements into another crystal's structure, and relaxing or resizing it with learned potentials"}, "ground_state": {"method": "r²SCAN", "program": "our DFT code", "energy_above_hull_meV_per_atom": 5, "magnetic_order": "none"}, "notes_on_the_results": {"notes": ["Within 1.5 eV of the Fermi level the density of states, per eV and atom and averaged over about 0.1 eV, is highest (1.60) at −0.90 eV. Within 1.5 eV of the Fermi level it is lowest (0.18) at +0.90 eV."]}, "run_times": {"this_property": ["Our DFT code, r²SCAN single point with density of states (17 atoms, 275 k-points, 1,280-point k-mesh for the density of states): 60 s on 16 vCPUs (AMD EPYC)."]}}